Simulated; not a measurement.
{"formula": "Fe14CoGe", "space_group": "Cmmm", "property": "Bader charges", "method": {"name": "r²SCAN, with Bader's analysis of the density", "program": "our DFT code", "known_error": "In our tests on over 100 crystals, our DFT code's and VASP's mean charges of an element differed by 0.01 e in the median, and by about 0.3 e at most, in perchlorates, where our DFT code's match a calculation with all the electrons."}, "notes": ["Sites are numbered by element in the order of the structure's list, and are given only where an element's atoms differ by 0.05 e or more.", "A Bader charge is not an oxidation state: in a salt it's usually smaller, and in an alloy it also counts how the atoms share the space.", "Our own script averages the atoms' charges, and gives any maximum of the density on a bond between two like atoms of a non-metal or metalloid to those atoms.", "Electrons between the atoms, as in an electride, count as an atom's unless the density has a maximum there.", "The remaining notes are on the crystal's structure and ground state.", "r²SCAN puts the magnetic metals Cr, Fe and Co too low in energy beside many of their compounds, so one that has been made can seem unstable, most of all where that element is among its competing phases.", "r²SCAN can give a metal moments that are too large, or that the real one lacks, and can choose the wrong order."], "structure": {"cell": {"a": 5.793, "b": 8.069, "c": 8.069}, "sites": [["Fe", "2a", 0, 0, 0], ["Fe", "2b", 0.5, 0, 0], ["Fe", "4e", 0.25, 0.25, 0], ["Fe", "4f", 0.25, 0.25, 0.5], ["Fe", "8n", 0, 0.247, 0.2508], ["Fe", "8o", 0.2568, 0, 0.2483], ["Co", "2c", 0.5, 0, 0.5], ["Ge", "2d", 0, 0, 0.5]], "relaxed_in": "r²SCAN", "starting_structure": "a calculated one from the Alexandria database"}, "values": {"mean_charges_e": {"Fe": 0.05, "Co": -0.19, "Ge": -0.46}, "charges_of_unlike_sites_e": {"Fe1": 0.02, "Fe2": -0.02, "Fe3": 0.03, "Fe4": 0.11, "Fe5": 0.04, "Fe6": 0.06}, "mean_basin_volumes_Å3": {"Fe": 11.6, "Co": 12.0, "Ge": 14.7}}, "ground_state": {"method": "r²SCAN", "program": "our DFT code", "energy_above_hull_meV_per_atom": 14, "magnetic_order": "ferromagnetic"}, "run_times": {"this_property": ["Our DFT code, r²SCAN single point with Bader charges (16 atoms, 1,152 k-points, spin-polarised): 2.2 min on 16 vCPUs (AMD EPYC)."]}}